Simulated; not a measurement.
{"series": "AlN with n Gd on cation sites, in a cell of 48 formula units, as a film at 0% strain", "what_changes": "the number n", "about": "These values are gathered from the members' own records, and the series may have further members that aren't given here. A pair of members is compared in the methods that have both. The methods disagree on it if two put it in opposite orders, each by more than any stated margin, and it's otherwise too close to tell if one is within that margin. Signs are counted likewise. A percentage is null where the mean size is within the margin. Agreement between methods doesn't show that they're right.", "quantities": [{"quantity": "the wurtzite phase's gap, in eV", "methods_and_checks": ["DFT, from structures that the learned potential PET-MAD proposed. Each semilocal functional has its own relaxations, and any other method is a single point on those of r²SCAN+rVV10. A film is a bulk cell, strained from its own composition's stress-free wurtzite phase. The gap counts a defect's level. The nearest checks against measurements follow. The HSE06 gap, against AlScN, AlBN, AlYN and ZnMgO films: 12% off on 13 values (mark 10%); the changes are 39% off; 7 of 8 go the right way. This missed our marks."], "members": [{"member": "n = 0 (Al48N48)", "r²SCAN+rVV10": 4.89, "r²SCAN": 4.9, "PBEsol": 4.11, "LDA": 4.42, "HSE06": 5.63, "G₀W₀@r²SCAN": 6.42}, {"member": "n = 4 (Al44Gd4N48)", "r²SCAN+rVV10": 4.07, "r²SCAN": 4.09, "PBEsol": 3.39, "LDA": 3.61, "HSE06": 4.82}, {"member": "n = 8 (Al40Gd8N48)", "r²SCAN+rVV10": 3.71, "r²SCAN": 3.74, "PBEsol": 3.1, "LDA": 3.23, "HSE06": 4.45}, {"member": "n = 16 (Al32Gd16N48)", "r²SCAN+rVV10": 2.95, "r²SCAN": 2.98, "PBEsol": 2.5, "LDA": 2.52, "HSE06": 3.68}], "agreement": {"margin": 0.03, "all methods": {"on_each_member's_sign": {"agree": 4, "disagree": 0}, "on_each_pair's_order": {"agree": 6, "disagree": 0}}, "r²SCAN against r²SCAN+rVV10": {"on_each_member's_sign": {"agree": 4, "disagree": 0}, "on_each_pair's_order": {"agree": 6, "disagree": 0}, "mean_difference": 0.0225, "mean_absolute_difference_as_percent_of_the_mean_size": 0.6, "mean_absolute_difference_in_changes_between_members_as_percent_of_their_mean_size": 1.1}, "PBEsol against r²SCAN+rVV10": {"on_each_member's_sign": {"agree": 4, "disagree": 0}, "on_each_pair's_order": {"agree": 6, "disagree": 0}, "mean_difference": -0.63, "mean_absolute_difference_as_percent_of_the_mean_size": 16.1, "mean_absolute_difference_in_changes_between_members_as_percent_of_their_mean_size": 17.2}, "LDA against r²SCAN+rVV10": {"on_each_member's_sign": {"agree": 4, "disagree": 0}, "on_each_pair's_order": {"agree": 6, "disagree": 0}, "mean_difference": -0.46, "mean_absolute_difference_as_percent_of_the_mean_size": 11.8, "mean_absolute_difference_in_changes_between_members_as_percent_of_their_mean_size": 2.6}, "HSE06 against r²SCAN+rVV10": {"on_each_member's_sign": {"agree": 4, "disagree": 0}, "on_each_pair's_order": {"agree": 6, "disagree": 0}, "mean_difference": 0.74, "mean_absolute_difference_as_percent_of_the_mean_size": 19.0, "mean_absolute_difference_in_changes_between_members_as_percent_of_their_mean_size": 1.0}}}, {"quantity": "the barrier to uniform reversal by the layered hexagonal structure, in meV per formula unit", "methods_and_checks": ["DFT, from structures that the learned potential PET-MAD proposed. Each semilocal functional has its own relaxations, and any other method is a single point on those of r²SCAN+rVV10. A film is a bulk cell, strained from its own composition's stress-free wurtzite phase. A barrier is its top over the starting state, so it leaves out the larger climb from any lower structure on the way. Barriers have no measured values. The nearest checks against measurements follow, for r²SCAN+rVV10. The steepest slope of a uniform reversal's energy against its polarisation, in stress-free cells, against alloy films' coercive fields: 4.0 times as large on 9 values (mark 50%). This missed our marks. In clamped AlScN it's 6 times. Films switch by nuclei and moving walls. That slope's relative changes, against those of coercive fields: the changes are 39% off; 12 of 14 go the right way. This met our marks."], "members": [{"member": "n = 0 (Al48N48)", "r²SCAN+rVV10": 434.9, "r²SCAN": 440.3, "PBEsol": 397.0, "LDA": 405.3, "HSE06": 431.1, "RPA@r²SCAN": 435.8}, {"member": "n = 4 (Al44Gd4N48)", "r²SCAN+rVV10": 424.7, "r²SCAN": 428.2, "PBEsol": 383.6, "LDA": 392.9, "HSE06": 420.5}, {"member": "n = 8 (Al40Gd8N48)", "r²SCAN+rVV10": 429.8, "r²SCAN": 430.0, "PBEsol": 387.1, "LDA": 399.2, "HSE06": 424.9}, {"member": "n = 16 (Al32Gd16N48)", "r²SCAN+rVV10": 374.4, "r²SCAN": 368.5, "PBEsol": 341.6, "LDA": 355.1, "HSE06": 368.4}], "agreement": {"margin": 2.0, "all methods": {"on_each_member's_sign": {"agree": 4, "disagree": 0}, "on_each_pair's_order": {"agree": 5, "disagree": 0, "too_close_to_tell": 1}}, "r²SCAN against r²SCAN+rVV10": {"on_each_member's_sign": {"agree": 4, "disagree": 0}, "on_each_pair's_order": {"agree": 5, "disagree": 0, "too_close_to_tell": 1}, "mean_difference": 0.8, "mean_absolute_difference_as_percent_of_the_mean_size": 0.9, "mean_absolute_difference_in_changes_between_members_as_percent_of_their_mean_size": 19.9}, "PBEsol against r²SCAN+rVV10": {"on_each_member's_sign": {"agree": 4, "disagree": 0}, "on_each_pair's_order": {"agree": 6, "disagree": 0}, "mean_difference": -38.6, "mean_absolute_difference_as_percent_of_the_mean_size": 9.3, "mean_absolute_difference_in_changes_between_members_as_percent_of_their_mean_size": 17.6}, "LDA against r²SCAN+rVV10": {"on_each_member's_sign": {"agree": 4, "disagree": 0}, "on_each_pair's_order": {"agree": 6, "disagree": 0}, "mean_difference": -27.8, "mean_absolute_difference_as_percent_of_the_mean_size": 6.7, "mean_absolute_difference_in_changes_between_members_as_percent_of_their_mean_size": 20.6}, "HSE06 against r²SCAN+rVV10": {"on_each_member's_sign": {"agree": 4, "disagree": 0}, "on_each_pair's_order": {"agree": 6, "disagree": 0}, "mean_difference": -4.72, "mean_absolute_difference_as_percent_of_the_mean_size": 1.1, "mean_absolute_difference_in_changes_between_members_as_percent_of_their_mean_size": 3.9}}}, {"quantity": "the barrier on the lowest free path found, in meV per formula unit", "methods_and_checks": ["DFT, from structures that the learned potential PET-MAD proposed. Each semilocal functional has its own relaxations, and any other method is a single point on those of r²SCAN+rVV10. A film is a bulk cell, strained from its own composition's stress-free wurtzite phase. A barrier is its top over the starting state, so it leaves out the larger climb from any lower structure on the way. On a free path the rows of atoms needn't reverse in step, so its barrier depends on the cell's size. The main method is r²SCAN+rVV10. The other methods have only the saddle that is highest in the main one. Barriers have no measured values. The nearest checks against measurements follow, for r²SCAN+rVV10. The steepest slope of a uniform reversal's energy against its polarisation, in stress-free cells, against alloy films' coercive fields: 4.0 times as large on 9 values (mark 50%). This missed our marks. In clamped AlScN it's 6 times. Films switch by nuclei and moving walls. That slope's relative changes, against those of coercive fields: the changes are 39% off; 12 of 14 go the right way. This met our marks."], "members": [{"member": "n = 0 (Al48N48)", "r²SCAN+rVV10": 95.9, "r²SCAN": 92.2, "PBEsol": 93.6, "LDA": 97.3, "HSE06": 93.0}, {"member": "n = 4 (Al44Gd4N48)", "r²SCAN+rVV10": 71.7, "r²SCAN": 68.4, "PBEsol": 70.6, "LDA": 73.4, "HSE06": 68.3}, {"member": "n = 8 (Al40Gd8N48)", "r²SCAN+rVV10": 64.3, "r²SCAN": 60.3, "PBEsol": 63.1, "LDA": 66.3, "HSE06": 60.1}, {"member": "n = 16 (Al32Gd16N48)", "r²SCAN+rVV10": 25.6, "r²SCAN": 21.4, "PBEsol": 26.9, "LDA": 29.7, "HSE06": 18.4}], "agreement": {"margin": 2.0, "all methods": {"on_each_member's_sign": {"agree": 4, "disagree": 0}, "on_each_pair's_order": {"agree": 6, "disagree": 0}}, "r²SCAN against r²SCAN+rVV10": {"on_each_member's_sign": {"agree": 4, "disagree": 0}, "on_each_pair's_order": {"agree": 6, "disagree": 0}, "mean_difference": -3.8, "mean_absolute_difference_as_percent_of_the_mean_size": 5.9, "mean_absolute_difference_in_changes_between_members_as_percent_of_their_mean_size": 1.4}, "PBEsol against r²SCAN+rVV10": {"on_each_member's_sign": {"agree": 4, "disagree": 0}, "on_each_pair's_order": {"agree": 6, "disagree": 0}, "mean_difference": -0.825, "mean_absolute_difference_as_percent_of_the_mean_size": 2.3, "mean_absolute_difference_in_changes_between_members_as_percent_of_their_mean_size": 5.0}, "LDA against r²SCAN+rVV10": {"on_each_member's_sign": {"agree": 4, "disagree": 0}, "on_each_pair's_order": {"agree": 6, "disagree": 0}, "mean_difference": 2.3, "mean_absolute_difference_as_percent_of_the_mean_size": 3.6, "mean_absolute_difference_in_changes_between_members_as_percent_of_their_mean_size": 3.8}, "HSE06 against r²SCAN+rVV10": {"on_each_member's_sign": {"agree": 4, "disagree": 0}, "on_each_pair's_order": {"agree": 6, "disagree": 0}, "mean_difference": -4.43, "mean_absolute_difference_as_percent_of_the_mean_size": 6.9, "mean_absolute_difference_in_changes_between_members_as_percent_of_their_mean_size": 6.3}}}, {"quantity": "the polarisation that reverses by the layered hexagonal structure, in μC/cm²", "methods_and_checks": ["DFT, from structures that the learned potential PET-MAD proposed. Each semilocal functional has its own relaxations, and any other method is a single point on those of r²SCAN+rVV10. A film is a bulk cell, strained from its own composition's stress-free wurtzite phase. The nearest checks against measurements follow, for r²SCAN+rVV10. The polarisation, against the remanent one of AlScN, AlBN, AlYN, AlGdN, GaScN and ZnMgO films: 7% off on 15 values (mark 10%); the changes are 37% off; 6 of 6 go the right way. This met our marks."], "members": [{"member": "n = 0 (Al48N48)", "r²SCAN+rVV10": 134.9, "r²SCAN": 134.7, "PBEsol": 133.8, "LDA": 136.0}, {"member": "n = 4 (Al44Gd4N48)", "r²SCAN+rVV10": 127.3, "r²SCAN": 127.1, "PBEsol": 126.2, "LDA": 128.2}, {"member": "n = 8 (Al40Gd8N48)", "r²SCAN+rVV10": 121.3, "r²SCAN": 121.1, "PBEsol": 120.2, "LDA": 122.0}, {"member": "n = 16 (Al32Gd16N48)", "r²SCAN+rVV10": 108.4, "r²SCAN": 108.2, "PBEsol": 107.1, "LDA": 108.8}], "agreement": {"margin": 0.3, "all methods": {"on_each_member's_sign": {"agree": 4, "disagree": 0}, "on_each_pair's_order": {"agree": 6, "disagree": 0}}, "r²SCAN against r²SCAN+rVV10": {"on_each_member's_sign": {"agree": 4, "disagree": 0}, "on_each_pair's_order": {"agree": 6, "disagree": 0}, "mean_difference": -0.2, "mean_absolute_difference_as_percent_of_the_mean_size": 0.2, "mean_absolute_difference_in_changes_between_members_as_percent_of_their_mean_size": 0.0}, "PBEsol against r²SCAN+rVV10": {"on_each_member's_sign": {"agree": 4, "disagree": 0}, "on_each_pair's_order": {"agree": 6, "disagree": 0}, "mean_difference": -1.15, "mean_absolute_difference_as_percent_of_the_mean_size": 0.9, "mean_absolute_difference_in_changes_between_members_as_percent_of_their_mean_size": 0.7}, "LDA against r²SCAN+rVV10": {"on_each_member's_sign": {"agree": 4, "disagree": 0}, "on_each_pair's_order": {"agree": 6, "disagree": 0}, "mean_difference": 0.775, "mean_absolute_difference_as_percent_of_the_mean_size": 0.6, "mean_absolute_difference_in_changes_between_members_as_percent_of_their_mean_size": 2.7}}}]}